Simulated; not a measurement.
{"formula": "Sb4O4(SO4)(OH)2", "space_group": "Pca2_1", "property": "a calculation that gave no result", "of": {"calculation": "a switching path"}, "method": {"name": "a switching path, for the crystal as relaxed in r²SCAN", "program": "The DFT code for the ground state"}, "notes": ["The remaining notes are on the crystal's structure and ground state.", "The gap in r²SCAN is typically 20 to 30% too narrow, by our tests."], "structure": {"cell": {"a": 5.803, "b": 11.307, "c": 15.024}, "sites": [["Sb", "4a", 0.021, 0.1382, 0], ["Sb", "4a", 0.0527, 0.3586, 0.484], ["Sb", "4a", 0.1034, 0.4123, 0.1587], ["Sb", "4a", 0.1543, 0.0928, 0.3188], ["O", "4a", 0.0383, 0.2916, 0.7703], ["O", "4a", 0.0719, 0.0104, 0.8844], ["O", "4a", 0.1162, 0.4904, 0.5861], ["O", "4a", 0.1542, 0.8879, 0.2201], ["O", "4a", 0.1479, 0.7516, 0.8177], ["O", "4a", 0.1848, 0.294, 0.0669], ["O", "4a", 0.2043, 0.1922, 0.428], ["O", "4a", 0.2235, 0.0369, 0.0714], ["O", "4a", 0.2266, 0.698, 0.6636], ["O", "4a", 0.2198, 0.4475, 0.9134], ["H", "4a", 0.1413, 0.3976, 0.8703], ["H", "4a", 0.1385, 0.9846, 0.111], ["S", "4a", 0.1817, 0.7623, 0.2441]], "relaxed_in": "r²SCAN", "starting_structure": "a measured one from the Crystallography Open Database"}, "ground_state": {"method": "r²SCAN", "program": "dft", "energy_above_hull_meV_per_atom": 0, "magnetic_order": "none"}, "notes_on_the_results": {"notes": ["The polarisation would be the change from a reference, a non-polar structure halfway to the reversed crystal, and each near one that DFT was given couldn't be relaxed, or changed too far as it relaxed. The search went on to far references, which take a large shear, or a shift of over 1.2 Å for some atom or 0.56 Å as a root mean square. Their paths' values are printed only for comparison, since a real crystal may well not switch by so long a route. A far one, in space group Pbca, lies 244 meV per atom above the crystal. Its unrelaxed path's barrier is 825 meV per atom, and it carries 1.2 μC/cm². Of six far references that were found, DFT was given only the nearest two."]}, "run_times": {"this_calculation": ["r²SCAN relaxation, 10 runs (68 atoms): from 16 s (12 k-points, 2 steps) to 2.3 min (8 k-points, 28 steps) on 16 vCPUs, summing to 10 min.", "r²SCAN single point (68 atoms, 40 k-points): 47 s on 16 vCPUs (Intel Xeon).", "The learned potential PET-OMat, screening of polarisation-switching paths (68 atoms, 6 paths): 3.4 min on 4 vCPUs (AMD EPYC).", "r²SCAN single point with band energies, 3 runs (68 atoms, 12 k-points): from 14 s (bands at 5 k-points) to 30 s (bands at 56 k-points) on 16 vCPUs (AMD EPYC), summing to 59 s.", "r²SCAN single point with Berry-phase polarisation, 12 runs (68 atoms, 30 k-points): 17 to 77 s each on 16 vCPUs, summing to 8.6 min.", "Together these used 5.6 vCPU-hours."]}}